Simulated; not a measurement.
{"formula": "Ca3Co2H12", "space_group": "P-3m1", "property": "relaxed structure and formation energy", "method": {"name": "r²SCAN", "program": "dft", "known_error": "On compounds other than oxides and halides in our tests, it missed measured formation enthalpies by 0.06 eV per atom and volumes by 1.6% on average. Its competing phases and elements may have used any of our builds. Put on one zero, their energies agreed within 0.13 meV per atom in nine of ten, but about one magnetic run in fifty ended in another state."}, "notes": ["A learned potential took the relaxation's first steps, and DFT finished it. No distortion of lower symmetry was looked for, except any that an order of spins or orbitals brings, so the crystal may be unstable against one.", "The hull is built from a list of measured and predicted phases of these elements, in the same method. Most of those were relaxed by a learned potential and then loosely by DFT, which in a few left the potential's cell as it was.", "In our tests the cohesive energies of 22 transition metals missed by 0.4 eV per atom on average, and a compound carries its elements' errors in proportion.", "The formation energy leaves out zero-point energy, which matters with so much hydrogen.", "A label such as Ca1 counts that element's sites, in the structure's order.", "The formation energy is relative to fcc Ca, ferromagnetic fcc Co (lower in r²SCAN than its usual form) and H₂ molecules.", "Our list of phases has no other structure of this formula, so none was compared.", "The gap in r²SCAN is typically 20 to 30% too narrow, by our tests."], "structure": {"cell": {"a": 4.754, "c": 7.884}, "sites": [["Ca", "1a", 0, 0, 0], ["Ca", "2d", "1/3", "2/3", 0.361], ["Co", "2d", "1/3", "2/3", 0.7488], ["H", "6i", 0.1806, 0.8194, 0.6381], ["H", "6i", 0.4814, 0.5186, 0.8644]], "relaxed_in": "r²SCAN", "before_relaxation": {"source": "a guess, made by putting other elements into another crystal's structure, and relaxing or resizing it with learned potentials", "space_group": "P-3m1", "cell": {"a": 4.791, "c": 7.86}, "sites": [["Ca", "1a", 0, 0, 0], ["Ca", "2d", "1/3", "2/3", 0.3597], ["Co", "2d", "1/3", "2/3", 0.7505], ["H", "6i", 0.1812, 0.8188, 0.6398], ["H", "6i", 0.4799, 0.5201, 0.8669]]}}, "values": {"formation_energy_eV_per_atom": -0.503, "energy_above_hull_meV_per_atom": 0, "cohesive_energy_eV_per_atom": 3.07, "band_gap_eV": 2.65, "gap_is_direct": false, "least_direct_gap_eV": 2.68, "density_g_per_cm3": 2.69, "volume_Å3_per_atom": 9.08, "magnetic_order": "none", "dimensions_of_bonding": 3, "is_polar": false, "nearest_neighbours_Å": {"Co–H": 1.52, "Ca–H": 2.34}, "neighbours": {"Ca1": "12 H at 2.61 Å", "Ca2": "12 H (3 at 2.34, 6 at 2.38 and 3 at 2.52 Å) [CaH₁₂ cuboctahedron]", "Co": "6 H (3 at 1.52 and 3 at 1.53 Å) [CoH₆ octahedron]", "H1": "1 Co at 1.53 Å and 3 Ca (2 at 2.38 and 1 at 2.52 Å)", "H2": "1 Co at 1.52 Å and 3 Ca (1 at 2.34 and 2 at 2.61 Å)"}, "shortest_distances_of_other_pairs_Å": {"Ca–Co": 2.88, "Ca–Ca": 3.51}, "lowest_mixture_of_other_formulas": [{"formula": "Ca2CoH6", "space_group": "Fm-3m", "share_of_atoms": 0.794, "formation_energy_eV_per_atom": -0.581, "structure_is_by_analogy": true}, {"formula": "H2", "share_of_atoms": 0.176}, {"formula": "Co", "share_of_atoms": 0.029}], "energy_above_that_mixture_meV_per_atom": -42}, "notes_on_the_results": {"notes": ["Through its 12 H, Ca1 shares edges with 12 Ca and 6 Co. Through its 12 H, Ca2 shares faces with 3 Ca and 4 Co, edges with 3 Ca, and corners with 6 Ca. Through its 6 H, Co shares faces with 4 Ca, and edges with 3 Ca.", "The relaxed crystal is itself among the listed phases, one built by analogy with a form of Ba₃Ir₂H₁₂.", "No moments survive from a start with parallel spins.", "The band gap is indirect, from a point near k = (0.29, 0.02, 0) to M. The least direct gap lies at M. Here k is in the reciprocal axes of the conventional cell."]}, "run_times": {"relaxation_and_ground_state": ["The learned potential PET-OMat, first guess at the structure, which DFT may not use (17 atoms): 8 s on 4 vCPUs (Intel Xeon).", "r²SCAN single point, 2 runs (17 atoms): 10 s (75 k-points, spin-polarised) and 10 s (288 k-points) on 4 vCPUs (Intel Xeon).", "r²SCAN relaxation (17 atoms, 75 k-points, 9 steps): 14 s on 4 vCPUs (Intel Xeon).", "r²SCAN single point with band energies, 2 runs (17 atoms, 75 k-points): 10 s (bands at 37 k-points) and 13 s (bands at 69 k-points) on 4 vCPUs (Intel Xeon).", "Together these used 4.3 vCPU-minutes."]}}